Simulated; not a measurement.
{"formula": "ScNiRhPd", "space_group": "Pmmm", "property": "relaxed structure and formation energy", "method": {"name": "r²SCAN", "program": "dft", "known_error": "On magnetic metals in our tests, it missed measured formation enthalpies by 0.08 eV per atom and volumes by 2% on average. Its competing phases and elements may have used any of our builds. Put on one zero, their energies agreed within 0.13 meV per atom in nine of ten, but about one magnetic run in fifty ended in another state."}, "notes": ["A learned potential took the relaxation's first steps, and DFT finished it. No distortion of lower symmetry was looked for, except any that an order of spins or orbitals brings, so the crystal may be unstable against one.", "The hull is built from a list of measured and predicted phases of these elements, in the same method. Most of those were relaxed by a learned potential and then loosely by DFT, which in a few left the potential's cell as it was.", "In our tests the cohesive energies of 22 transition metals missed by 0.4 eV per atom on average, and a compound carries its elements' errors in proportion.", "The states at the Fermi level are averaged over about 0.1 eV.", "Our list of phases has no other structure of this formula, so none was compared.", "r²SCAN can give a metal moments that are too large, or that the real one lacks, and can choose the wrong order."], "structure": {"cell": {"a": 3.703, "b": 3.891, "c": 4}, "sites": [["Sc", "1a", 0, 0, 0], ["Ni", "1g", 0, 0.5, 0.5], ["Rh", "1f", 0.5, 0.5, 0], ["Pd", "1d", 0.5, 0, 0.5]], "relaxed_in": "r²SCAN", "before_relaxation": {"source": "a calculated one from the Alexandria database", "space_group": "Pmmm", "cell": {"a": 3.753, "b": 3.936, "c": 4.016}, "sites": [["Sc", "1a", 0, 0, 0], ["Ni", "1g", 0, 0.5, 0.5], ["Rh", "1f", 0.5, 0.5, 0], ["Pd", "1d", 0.5, 0, 0.5]]}}, "values": {"formation_energy_eV_per_atom": -0.605, "energy_above_hull_meV_per_atom": 60, "cohesive_energy_eV_per_atom": 5.16, "band_gap_eV": 0.0, "states_at_fermi_level_per_eV_per_atom": 0.66, "unenhanced_sommerfeld_coefficient_mJ_per_K2_per_mol_of_atoms": 1.56, "density_g_per_cm3": 9.02, "volume_Å3_per_atom": 14.41, "magnetic_order": "ferromagnetic", "kind_of_order_is_decided_in_this_method": true, "net_moment_μB_per_formula_unit": 1.07, "dimensions_of_bonding": 3, "is_polar": false, "nearest_neighbours_Å": {"Ni–Pd": 2.69, "Sc–Rh": 2.69}, "neighbours": {"Sc": "4 Rh at 2.69 Å, 4 Pd at 2.73 Å and 4 Ni at 2.79 Å [cuboctahedron]", "Ni": "4 Pd at 2.69 Å, 4 Rh at 2.73 Å and 4 Sc at 2.79 Å [cuboctahedron]", "Rh": "4 Sc at 2.69 Å, 4 Ni at 2.73 Å and 4 Pd at 2.79 Å [cuboctahedron]", "Pd": "4 Ni at 2.69 Å, 4 Sc at 2.73 Å and 4 Rh at 2.79 Å [cuboctahedron]"}, "shortest_distances_of_other_pairs_Å": {"Sc–Sc": 3.7, "Ni–Ni": 3.7, "Rh–Rh": 3.7, "Pd–Pd": 3.7}, "lowest_mixture_of_other_formulas": [{"formula": "ScPd3", "space_group": "Pm-3m", "share_of_atoms": 0.333, "formation_energy_eV_per_atom": -0.867, "structure_is_from": "the Materials Project"}, {"formula": "ScRh", "space_group": "Pm-3m", "share_of_atoms": 0.25, "formation_energy_eV_per_atom": -1.075, "structure_is_from": "the Materials Project"}, {"formula": "Ni", "share_of_atoms": 0.25}, {"formula": "ScRh3", "space_group": "Pm-3m", "share_of_atoms": 0.167, "formation_energy_eV_per_atom": -0.646, "structure_is_from": "the Materials Project"}], "energy_above_that_mixture_meV_per_atom": 60}, "notes_on_the_results": {"notes": ["The formation energy is relative to hcp Sc (ferromagnetic in r²SCAN, unlike the real metal; the moments lower that metal by about 40 meV per Sc atom), ferromagnetic fcc Ni, fcc Rh and fcc Pd (ferromagnetic in r²SCAN, unlike the real metal; the moments lower that metal by about 10 meV per Pd atom)."]}, "run_times": {"relaxation_and_ground_state": ["The learned potential PET-OMat, first guess at the structure, which DFT may not use (4 atoms): 17 s on 4 vCPUs (AMD EPYC).", "r²SCAN single point, 13 runs: from 4 s (4 atoms, 700 k-points, light settings) to 26 s (8 atoms, 392 k-points, spin-polarised, light settings) on 4 vCPUs, summing to 2.7 min.", "r²SCAN single point, 3 runs (8 atoms, spin-polarised): from 12 s (384 k-points, light settings) to 13 s (800 k-points) on 16 vCPUs (AMD EPYC), summing to 38 s.", "r²SCAN relaxation, 3 runs (spin-polarised, 5 steps): from 8 s (4 atoms, 640 k-points) to 30 s (4 atoms, 3,640 k-points) on 16 vCPUs (AMD EPYC), summing to 65 s.", "r²SCAN single point, 2 runs (8 atoms, 392 k-points, spin-polarised, light settings): 32 to 39 s each on 4 vCPUs (AMD EPYC).", "r²SCAN single point with band energies (4 atoms, 3,640 k-points, bands at 576 k-points, spin-polarised): 19 s on 16 vCPUs (AMD EPYC).", "Together these used 49 vCPU-minutes."]}}